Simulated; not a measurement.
{"property": "core-level binding energies and their shifts (XPS)", "surface": "bare Cu(111)", "species": "HI (hydrogen iodide), after a reaction on the surface. It is split into I (bonded to the surface's Cu) and H (bonded to the surface's Cu). Within the adsorbate 1 I–H bond opened.", "structure_from": "r²SCAN+rVV10 in our DFT code relaxed it, after a search with a learned potential. That search was for the whole adsorbate and met this product on the way, so other products may lie lower, and the barrier to it wasn't calculated. In that functional it lies at -2.35 eV from the clean slab and the free adsorbate.", "series": ["Core levels of the products of the adsorption of the hydrogen halides on bare Cu(111), changing the halogen", "Core levels of the products of the adsorption of HI on the close-packed faces of bare metals, changing the metal", "Core levels of the products of the adsorption of HI on the metals, nitrides and oxides that meet in selective deposition, changing the surface"], "slab": "The slab was cut from the bulk crystal, with 4 atomic layers. The lowest 2 are held at the bulk's places. Here its cell has 64 Cu, I and H in all, on 0.88 nm², which makes 1.14 of the added species per nm².", "definition": "A binding energy is the energy that takes one electron out of that atom's core shell, with the other electrons relaxed and the nuclei held, as in the main line of an X-ray photoelectron spectrum (XPS). It counts from the Fermi level. For a shift from a gas, the clean face's work function is added. A shift is this line less the other, so that a positive one is a higher binding energy. Its initial-state part is the change in the depth of the shell's Kohn–Sham level without a hole, and its final-state part is the rest, which is negative where the hole is better screened. Satellites, multiplets and vibrations are left out.", "method": "Plane-wave PAW DFT in VASP 6.6.1, in r²SCAN, RPBE and PBEsol, all on that one structure, with a cutoff of 450 eV, real-space projectors, Gaussian smearing of 0.15 eV, a shifted 4×4 mesh, and the Coulomb kernel cut off across the vacuum. The PAW files are Cu, I and H. Each energy is the difference of two self-consistent total energies, with and without the hole (ΔSCF). The hole is spherical and has no spin, and the rest of the core is frozen. The runs have no spin. The electron goes to the Fermi level. Our own classical correction, for a charge and its mirror image with the calculated dipole, takes out the repulsion of the hole's periodic images. Charges are Bader's, from critic2, and count the hole's own. They're only a rough guide to a shift, since a hole makes its atom's basin swell, and the border between two atoms of one element moves easily. So a species' gain of Bader electrons overstates what the hole draws from the slab, most of all where its atom is bonded to the surface. A bond here is a distance within about 0.4 Å of the sum of two covalent radii.", "scale": "The calculation gives only differences, so each functional is made to match one measured line of each element, which no shift depends on: I 3d5/2 at 627.56 eV in HI gas (as given by Beach, 1985); Cu 2p3/2 at 932.7 eV from the Fermi level in copper (as given by the X-Ray Data Booklet).", "known_errors": "Our lab check was on faces of metals, clean and with atoms or small molecules. r²SCAN missed 19 measured shifts of the substrate's own top atoms by 0.07 eV on average, or 20% of their mean size (RPBE by 0.06 eV and PBEsol by 0.06 eV), and by 0.1 at most, and had the right sign in 15 of the 15 of 0.2 eV or more. It missed 34 binding energies by 0.20 eV on average, or 0.05% (RPBE by 0.26 eV and PBEsol by 0.27 eV), and by 0.7 at most. In a change of those from one species or surface to another it missed by 0.29 eV, or 23% of the changes' mean size. That met our own marks. It had no case like this one, with such a species on this sort of substrate, so these values' errors may be larger. On the molecules by which we chose the PAW files, r²SCAN's shifts differed on average from those of all-electron PySCF, whose whole core relaxes, by 0.05 eV for I (1%; 3 molecules; 0.32 eV in the final-state part alone) and 0.09 eV for Cu (16%; 3 molecules; 0.10 eV in the final-state part alone). In tests on Al, Cu or Ru, a line moved by 0.02 eV on average and 0.07 at most with the holes twice as far apart, at the same coverage (6 holes, in PBEsol); by 0.01 eV on average and 0.02 at most with a finer k-mesh (6 holes, in PBEsol); by 0.04 eV on average and 0.14 at most with a cutoff of 600 eV and exact projectors (6 holes, in r²SCAN). At the top of a tall species the holes' distance moved one by 0.11 eV. No thicker slab of a metal was tested. No shift of a surface species from a free molecule was checked against measurements, and such a one also has the error of the face's vacuum level. The lines are for this coverage, and include the field of the species in the other cells. In three PBEsol tests outside metals, a quarter of the coverage moved a line by 0.14 to 0.37 eV, or 14 to 27% of the species' change to the vacuum level. A line also depends on its structure: bonds 0.02 Å shorter moved one molecule's Hf 4f by 0.22 eV.", "substrate": {"about": "Its own lines are of a hole in a supercell of 64 atoms of the bulk crystal, at the slab's calculated lattice. The scales' crystals have lattices of their own, so even a pure metal's line can differ a little from the one that sets its scale.", "binding_energy_eV": {"Cu 2p3/2": {"r²SCAN": 932.8, "RPBE": 932.81, "PBEsol": 932.81}}, "clean_face's_work_function_eV": {"r²SCAN": 4.85, "RPBE": 4.61, "PBEsol": 4.92}, "work_function_with_the_species_in_r²SCAN_eV": 4.75}, "lines": [{"line": "I 3d5/2", "atom": "I1", "which_is": "I, bonded to 3 Cu of the surface", "atoms_like_it_with_itself": 1, "bond_lengths_ang": {"surface Cu": [2.65, 2.65, 2.65]}, "height_over_the_clean_face's_outermost_heavy_atom_ang": 2.2, "binding_energy_eV": {"r²SCAN": 619.41, "RPBE": 619.49, "PBEsol": 619.45}, "shifts": [{"from": "free HI's I bonded to H", "eV": {"r²SCAN": -3.3, "RPBE": -3.46, "PBEsol": -3.19}, "initial-state_part_in_r²SCAN_eV": 0.48, "final-state_part_in_r²SCAN_eV": -3.78}], "in_r²SCAN": {"bader_charge_without_and_with_the_hole_e": [-0.3, 0.05], "species'_gain_of_bader_electrons_with_the_hole": 0.65, "correction_for_the_hole's_images_already_included_eV": -0.01}}, {"line": "Cu 2p3/2", "atom": "Cu2", "which_is": "surface Cu bonded to 9 Cu, and to I of the species", "atoms_like_it_with_itself": 3, "bond_lengths_ang": {"Cu": "2.49 to 2.59", "species I": [2.65]}, "height_over_the_clean_face's_outermost_heavy_atom_ang": 0.0, "binding_energy_eV": {"r²SCAN": 932.7, "RPBE": 932.7, "PBEsol": 932.7}, "shifts": [{"from": "the substrate's own line", "eV": {"r²SCAN": -0.1, "RPBE": -0.11, "PBEsol": -0.11}, "initial-state_part_in_r²SCAN_eV": -0.22, "final-state_part_in_r²SCAN_eV": 0.12}], "in_r²SCAN": {"bader_charge_without_and_with_the_hole_e": [0.06, 0.56], "correction_for_the_hole's_images_already_included_eV": 0.0}}, {"line": "Cu 2p3/2", "atom": "Cu3", "which_is": "surface Cu bonded to H and 9 Cu", "atoms_like_it_with_itself": 3, "bond_lengths_ang": {"H": [1.73], "Cu": "2.49 to 2.56"}, "height_over_the_clean_face's_outermost_heavy_atom_ang": 0.0, "binding_energy_eV": {"r²SCAN": 932.69, "RPBE": 932.71, "PBEsol": 932.71}, "shifts": [{"from": "the substrate's own line", "eV": {"r²SCAN": -0.11, "RPBE": -0.1, "PBEsol": -0.1}, "initial-state_part_in_r²SCAN_eV": -0.14, "final-state_part_in_r²SCAN_eV": 0.03}], "in_r²SCAN": {"bader_charge_without_and_with_the_hole_e": [0.07, 0.56], "range_of_the_like_atoms'_initial-state_shifts_from_this_one_eV": [-0.06, 0.0], "correction_for_the_hole's_images_already_included_eV": 0.0}}], "agreement_of_the_functionals": {"shifts_whose_sign_they_agree_on": 3, "shifts_whose_sign_they_disagree_on": 0, "their_mean_span": "0.10 eV, or 8% of the shifts' mean size"}, "clean_face's_top_atoms'_binding_energies_in_r²SCAN_eV": ["Cu bonded to 9 Cu, 0.0 Å deep: 932.48", "Cu bonded to 12 Cu, 2.0 Å deep: 932.77"], "structure": {"about": "In Å, with z along the outward normal. The atoms with lines are numbered, and the rest of the species and the slab's nearest atoms follow.", "cell_ang": [[10.07, 0.0, 0.0], [-5.035, 8.721, 0.0], [0.0, 0.0, 19.0]], "atoms": ["I1 0.00 0.00 0.00", "Cu2 0.02 1.48 -2.19", "Cu3 5.05 1.45 -2.18", "H 6.29 2.18 -1.23", "Cu -1.24 2.16 -4.23", "Cu 7.54 1.46 -2.19", "Cu 1.27 2.16 -4.25", "Cu -1.23 3.65 -2.23", "Cu 2.55 1.46 -2.24", "Cu 1.27 3.64 -2.23", "Cu 6.31 3.62 -2.18", "Cu 3.81 2.16 -4.25", "Cu 3.80 -0.74 -2.23", "Cu 5.06 0.00 -4.25", "Cu 6.29 -0.76 -2.23", "Cu 0.02 -0.01 -4.24", "Cu 3.77 3.64 -2.23", "Cu 6.32 2.17 -4.29", "Cu 1.30 -0.75 -2.19", "Cu -1.28 -0.76 -2.19", "Cu 0.02 4.35 -4.26", "Cu 5.06 4.34 -4.25", "Cu -2.49 -0.01 -4.23", "Cu 2.53 -0.02 -4.24"]}, "run_times": ["the ground state of a slab in VASP, in PBEsol and then RPBE and then r²SCAN (66 atoms): 950 s on 16 vCPUs (AMD EPYC).", "a core hole of a slab in VASP, in PBEsol and then RPBE and then r²SCAN, 3 runs (66 atoms): 1,071 to 1,960 s each on 16 vCPUs (AMD EPYC, Intel Xeon)."]}